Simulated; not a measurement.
{"formula": "CoSe2", "space_group": "Pa-3", "property": "relaxed structure and ground state", "method": {"name": "vdW-DF2", "program": "VASP 6.6.1", "in_general": "The crystal is relaxed with density functional theory in VASP, a plane-wave PAW code, using vdW-DF2, a nonlocal van der Waals functional, with spin. DFT starts from a learned potential's guess (PET-MAD or PET-OMat) where that lies near the starting structure, and from the starting structure too where the guess goes far. A few collinear magnetic orders are tried wherever a moment survives, and the relaxation keeps the starting symmetry unless such an order lowers it. All this is at 0 K, for perfectly ordered crystals, without zero-point energy, spin–orbit coupling or a Hubbard U. VASP gives the energies, forces and stresses, and our own optimiser moves the atoms and the cell, with the stress corrected for the finite cutoff.", "caveats": ["This functional's exchange is a GGA's, which makes a magnetic insulator's gap far too narrow, or closes it. In our test rev-vdW-DF2 gave NiCl₂ 1.0 eV, where HSE06 gave 4.2.", "The ground state's runs didn't search the filling of the open d or f shell, so a state of lower energy, perhaps with a gap, may have been missed."]}, "notes": ["This functional's exchange is a GGA's, which makes a magnetic insulator's gap far too narrow, or closes it. In our test rev-vdW-DF2 gave NiCl₂ 1.0 eV, where HSE06 gave 4.2."], "values": {"volume_Å3_per_atom": 19.29, "density_g_per_cm3": 6.22, "formation_energy_eV_per_atom": -0.194, "band_gap_eV": 0.0, "magnetic_order": "ferromagnetic", "net_spin_moment_μB_per_formula_unit": 1.0, "largest_atomic_spin_moment_μB": 1.02}, "structure": {"cell": {"a": 6.14}, "sites": [["Co", "4a", 0, 0, 0], ["Se", "8c", 0.38, 0.38, 0.38]], "relaxed_in": "vdW-DF2", "starting_structure": "a measured one from the Crystallography Open Database", "before_relaxation": {"space_group": "Pa-3", "cell": {"a": 5.859}, "sites": [["Co", "4a", 0, 0, 0], ["Se", "8c", 0.3795, 0.3795, 0.3795]]}}, "measured": ["Measured at an unlisted temperature: a = 5.859 Å (Acta Chemica Scandinavica, 1969; COD 9012536). The relaxed volume is 15.1% larger. In the measured cell, the relaxed fractional coordinates put every atom within 0.01 Å of its measured place."], "notes_on_the_results": {"notes": ["Relaxed CoSe₂: space group Pa-3, 12 atoms in the primitive cell, 19.29 Å³ per atom, 6.22 g/cm³", "Neighbours: Co has 6 Se at 2.56 Å [CoSe₆ octahedron, angles 85 to 95°]. Se has 1 Se at 2.55 Å and 3 Co at 2.56 Å.", "Formation energy: −0.194 eV per atom, from ferromagnetic hcp Co (space group P6_3/mmc) and trigonal Se (space group P3_121).", "Magnetism: ferromagnetic, with a net moment of 1.00 μB per formula unit (μ₀M = 0.201 T). The moments within atomic spheres, whose radii are about 0.4 of each atom's shortest bond and so grow with it, are Co 1.02 μB.", "This is the lowest state found from 13 collinear starts. On the structure relaxed from parallel spins, rougher runs with fewer k-points give the states these energies in meV per Co, by the share of Co–Co pairs that are opposed: parallel, 0; 1/4 at 4.34 Å and half at 6.14 Å, +29; 1/3 at 4.34 Å and 1/3 at 6.14 Å, +31; half at 4.34 Å and 2/3 at 6.14 Å, +45. With each relaxed and with the full k-points, the best other state of short period (2/3 at 4.34 Å and none at 6.14 Å) lies 56 meV per Co higher. An order that turns over less often, as with two layers up and two down, or unevenly, as with one spin in four, lies closer to parallel spins, at +29 meV per Co with the full k-points, but isn't counted as the best other state. The list leaves out further states, from +54 up.", "The Co ions lie on a symmetry axis with their d level partly filled, and no run started from a Jahn–Teller distortion that alternates from ion to ion. So vdW-DF2 could have missed a gap that needs such a distortion, or an order of the orbitals or charges.", "Band gap (vdW-DF2): none, so it is a metal. The density of states at the Fermi level, averaged over about 0.1 eV, is 0.33 per eV per atom. Its spin polarisation is 98%, in favour of the majority spin. It is on the verge of being a half-metal, and isn't counted as one: the minority spin has a gap of 0.77 eV, with the Fermi level within 0.05 eV of its upper edge."]}, "run_times": {"this_calculation": ["VASP, vdW-DF2 single point, 11 runs (12 atoms): from 46 s (3×3×3 k-mesh, spin-polarised, light settings) to 3.5 min (5×5×5 k-mesh, spin-polarised, light settings) on 16 vCPUs, summing to 20 min.", "VASP, vdW-DF2 single point, 10 runs (spin-polarised): from 4.8 min (24 atoms, 54 k-points, light settings) to 34 min (48 atoms, 64 k-points) on 32 vCPUs, summing to 1.7 h.", "The learned potential PET-OMat, finite-difference Hessian to precondition DFT's relaxation, 4 runs: from 7 s (12 atoms) to 12 s (24 atoms) on 4 vCPUs (Intel Xeon), summing to 41 s.", "VASP, vdW-DF2 relaxation, 2 runs (12 atoms, 5×5×5 k-mesh, spin-polarised, 5 steps): 5.9 to 11 min each on 16 vCPUs.", "VASP, vdW-DF2 relaxation, 2 runs (24 atoms, spin-polarised): 15 min (48 k-points, 4 steps) and 21 min (100 k-points, 5 steps) on 32 vCPUs (AMD EPYC).", "VASP, vdW-DF2 single point with band energies (12 atoms, 250 k-points, bands at 37 k-points, spin-polarised): 4.1 min on 16 vCPUs (Intel Xeon).", "Together these used 84 vCPU-hours."]}}